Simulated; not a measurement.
{"formula": "LaCo3B", "space_group": "Imma", "property": "plasma frequency and Fermi velocity", "method": {"name": "r²SCAN", "program": "The DFT code and BoltzTraP2 26.3.1", "known_error": "In our tests on 28 metals, its plasma frequencies missed the measured ones by 13% in the median and were mostly too high, most of all in the magnets Fe and FeSn, at 1.7 and 2.6 times the measured."}, "notes": ["BoltzTraP2 interpolated the bands from 1462 irreducible k-points. The sums over the Fermi surface are at 300 K, without spin–orbit coupling. The plasma frequency is Drude's, unscreened. All electrons are taken to have one mean free path λ, which isn't calculated. Correlations that make electrons heavier are left out.", "These are the figures of the magnetic order that is given, and can change much with that order.", "The remaining notes are on the crystal's structure and ground state.", "r²SCAN puts the magnetic metals Cr, Fe and Co too low in energy beside many of their compounds, so one that has been made can seem unstable, most of all where that element is among its competing phases.", "r²SCAN can give a metal moments that are too large, or that the real one lacks, and can choose the wrong order."], "caution": "The crystal's structure or ground state is in some doubt; see the notes after the results.", "values": {"plasma_frequency_eV": 2.25, "rms_fermi_velocity_1e5_m_per_s": 2.14, "resistivity_times_mean_free_path_1e-16_ohm_m2": 24.4, "lowest_plasma_frequency_eV": 1.71, "highest_plasma_frequency_eV": 2.83, "resistivity_times_mean_free_path_along_best_axis_1e-16_ohm_m2": 17.9, "resistivity_times_mean_free_path_along_worst_axis_1e-16_ohm_m2": 35.0, "spin_polarisation_of_current_percent": 51}, "structure": {"cell": {"a": 5.057, "b": 7.7, "c": 7.552}, "sites": [["La", "4e", 0, 0.25, 0.4134], ["Co", "4a", 0, 0, 0], ["Co", "8g", 0.25, 0.6005, 0.25], ["B", "4e", 0, 0.25, 0.9043]], "relaxed_in": "r²SCAN", "starting_structure": "a guess, made by putting other elements into another crystal's structure, and relaxing or resizing it with learned potentials"}, "ground_state": {"method": "r²SCAN", "program": "dft", "energy_above_hull_meV_per_atom": 116, "magnetic_order": "ferromagnetic", "kind_of_order_is_decided_in_this_method": false}, "notes_on_the_results": {"notes": ["The plasma frequency is 2.83 eV along b, 2.06 along c and 1.71 along a, with a root mean square of 2.25.", "The resistivity times λ is 17.9 × 10⁻¹⁶ Ω m² along b, 25.9 along c and 35.0 along a, with a harmonic mean of 24.4.", "The mean plasma frequency is 1.95 eV for the majority spin and 1.11 eV for the minority spin, which add in squares. In these sums the two spins have 0.25 and 0.37 states per eV and atom, with root-mean-square velocities of 2.92 and 1.38 × 10⁵ m/s. With one relaxation time, the current's spin polarisation is 51%, in favour of the majority spin.", "The remaining notes are on the crystal's structure and ground state.", "Learned potentials relaxed some other structures of this formula and put them higher, and DFT didn't calculate them, so one may still be lower.", "The magnetic order is undecided, since the lowest states are too close to rank with confidence."]}, "run_times": {"this_property": ["r²SCAN single point with band energies, 10 runs (10 atoms, 640 k-points, spin-polarised): from 19 s (bands at 295 k-points) to 33 s (bands at 487 k-points) on 16 vCPUs (AMD EPYC), summing to 4.5 min.", "BoltzTraP2, band interpolation and Boltzmann transport, 4 runs (10 atoms): from 7 s (15 bands, 591 irreducible k-points) to 19 s (15 bands, 1,462 irreducible k-points) on 4 vCPUs (Intel Xeon), summing to 43 s.", "Together these used 76 vCPU-minutes."]}}